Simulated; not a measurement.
{"formula": "Li2PuSnBr8", "space_group": "P-1", "property": "magnetic ground state among collinear orders", "method": {"name": "r²SCAN+rVV10", "program": "dft", "known_error": "On compounds of Ce, Yb and the actinides in our tests, it told rightly whether a magnet has a net moment or is an antiferromagnet in 29 of 41, and gave moments to 30 of 43 that have no magnetic order."}, "notes": ["The moments are spins alone, and a site's is that within a sphere whose radius is about 0.4 of its atom's shortest bond.", "A label such as Br2 counts that element's sites, in the structure's order.", "The values with spin–orbit coupling rest on a further run, with no atom moved and the spins started along c. All the others leave it out. A small change in an actinide's spin doesn't show that the coupling matters little.", "A partly filled 5f shell has several states in r²SCAN, and a calculation can end in one that is up to 0.1 eV per atom above the lowest, with another gap and another ranking of the magnetic orders.", "The moments on plutonium are the spins alone, without the orbital moment, which opposes the spin and is usually as large or larger. The real moments on plutonium, and their order, may be quite different, or they may vanish. With five 5f electrons plutonium's real moment is about 1 μB at most, and with six it is zero, so a larger spin here doesn't mean a larger real moment.", "r²SCAN puts the filled 5f levels of plutonium too high and the empty ones too low, so the real gap may be much wider than r²SCAN's, as it was by 1.5 to 2 eV in our tests of three dioxides."], "caution": "Some of these results are doubtful; see the notes after them.", "structure": {"cell": {"a": 6.701, "b": 6.872, "c": 8.595, "alpha": 72.61, "beta": 89.65, "gamma": 78.22}, "sites": [["Li", "2i", 0.4564, 0.3518, 0.6766], ["Pu", "1a", 0, 0, 0], ["Sn", "1b", 0, 0, 0.5], ["Br", "2i", 0.0919, 0.2662, 0.6998], ["Br", "2i", 0.1193, 0.2359, 0.178], ["Br", "2i", 0.3808, 0.75, 0.0403], ["Br", "2i", 0.4091, 0.7415, 0.5682]], "relaxed_in": "r²SCAN+rVV10", "starting_structure": "a calculated one from the Alexandria database"}, "values": {"magnetic_order": "antiferromagnetic", "kind_of_order_is_decided_in_this_method": true, "net_moment_μB_per_formula_unit": 0.0, "site_moments_μB": {"Pu": [4.11, -4.11], "Br2": [0.04, -0.04], "Br3": [0.04, -0.04]}, "with_spin_orbit": {"sizes_of_spin_moments_μB": {"Pu": 3.9}}, "without_it_on_the_same_k_points": {"sizes_of_spin_moments_μB": {"Pu": 4.11}}, "list_of_orders": [{"order": "the ground state's order (spins opposed in all of the Pu–Pu pairs at 6.70 Å, all at 6.87 Å and all at 8.60 Å)", "energy_meV_per_magnetic_atom": -4.3}, {"order": "spins opposed in none of the Pu–Pu pairs at 6.70 Å, all at 6.87 Å and all at 8.60 Å", "energy_meV_per_magnetic_atom": -3.9}, {"order": "spins opposed in none of the Pu–Pu pairs at 6.70 Å, none at 6.87 Å and all at 8.60 Å", "energy_meV_per_magnetic_atom": -3.9}, {"order": "spins opposed in all of the Pu–Pu pairs at 6.70 Å, none at 6.87 Å and all at 8.60 Å", "energy_meV_per_magnetic_atom": -3.1}, {"order": "parallel spins", "energy_meV_per_magnetic_atom": 0}]}, "ground_state": {"method": "r²SCAN+rVV10", "program": "dft", "energy_above_hull_meV_per_atom": 80}, "notes_on_the_results": {"notes": ["A run with spin–orbit coupling can settle in several states, so it was started both afresh and from the saved density of a run without the coupling. The start from the density gives the values with the coupling, since it ended 9 meV per Pu atom below the fresh start, which had a gap of 0.27 eV. These starts can't rule out a still lower state. Each run that read the density was on the DFT code, and its time includes a repeat of the run that saved it.", "By their coarse meshes of k-points, the list's energies can be several meV off.", "Spins are opposed in all of the Pu–Pu pairs at 6.70 Å and in all at 6.87 Å. The spins form alternating (111) layers, 4.8 Å apart. With its spins parallel, the net moment is 4.00 μB per formula unit, which counts the spin outside the spheres too.", "This is the lowest state found from eight collinear starts. The list's distances and energies, per Pu, are from rougher runs with fewer k-points, on the structure relaxed from parallel spins. With the full k-points, and relaxed only where that promised a gain, this state lies 3.3 meV per Pu below parallel spins. Relaxing this order promised next to no gain, so its structure is the one to which the parallel start relaxed. The list leaves out further states, from −2.0 up."]}}